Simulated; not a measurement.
{"material": "monolayer SnSe on Rh(110)", "family": "contacts to monolayer semiconductors", "design": {"channel": "SnSe", "contact": "Rh", "face": "(110)"}, "system": "monolayer SnSe on Rh(110)", "channel": "SnSe", "contact": "Rh", "contact_structure": "fcc", "contact_face": "(110)", "method": "One unstrained sheet on a slab of the contact, relaxed in r²SCAN+rVV10 by our DFT code, with 0.1 eV of Gaussian smearing, from a structure that the learned potential PET-MAD had chosen and relaxed. The Fermi level and the electrostatic potential are from r²SCAN+rVV10 single points in our DFT code. The work of separation is from r²SCAN+rVV10 single points on the whole and its two parts, in our DFT code. The free sheet's HSE06 band edges, from our DFT code, with corrections for spin–orbit coupling and the k-mesh from r²SCAN+rVV10 in VASP 6.6.1 (our patched build), are placed by the electrostatic potential at the sheet's innermost atoms. The values are the cells' weighted mean. The sheet can shift the work function even of this contact's underside, so that is taken from a single point on each bare slab, with the contact's atoms left in place, in r²SCAN+rVV10 in our DFT code. The change in the vacuum level is counted from that bare underside too, so it includes any change that the sheet makes by moving the contact's top atoms.", "check_against_measurements": {"summary": "Against published spectra of 18 monolayers on clean conductors (such as those of Bruix et al.), hole barriers were 0.20 eV off (root mean square, and 0.64 at worst), and the change from one channel to another 0.13 eV off, while three monolayer transistors' electron barriers (Xing et al. and Liu et al.) were 0.16 to 0.63 eV under the calculated ones. The change from one contact to another is much less sure: in those spectra it was 0.23 eV off, no better than predicting no change (0.20), and in devices, mostly of thicker flakes that were calculated as one sheet, it was 0.34 eV off against 0.42, a gain that rests on one laboratory's series, with only 5 of 14 large calculated changes measured at half their size or more. One more measured contact gave no result, as its relaxation didn't settle. A later comparison, with one spectrum each of MoSSe, WSSe, PtTe₂, phosphorene, arsenene and PbI₂ (such as that of Sakano et al.), was worse: their hole barriers were 0.38 eV off (0.73 for phosphorene), and a change of channel 0.41 eV, against 0.73 for predicting none. Beyond those, only the dichalcogenides of Mo and W, PtSe₂, InSe and GaSe were compared. The other properties, the metallic compounds and most of the other contacts weren't.", "properties": {"electron barrier": {"bar": "missed, with an error of 0.23 eV in a change of contact in spectra, against 0.20 for predicting no change, though it met the bar in devices and, over all the spectra, for a change of channel", "least_change_taken_as_resolved": "0.45 eV"}, "hole barrier": {"bar": "missed, with an error of 0.23 eV in a change of contact in spectra, against 0.20 for predicting no change, though it met the bar in devices and, over all the spectra, for a change of channel", "least_change_taken_as_resolved": "0.45 eV"}}, "failed": {"a barrier's change between two contacts, against spectra": "an error in a change of 0.23 eV, against a bar of 0.40 and 0.20 for predicting no change, though it beat that against devices"}}, "limits": "This is an ideal, clean and static contact to an undoped sheet, unlike a metal that is evaporated straight onto one. The free sheet's edges are moved rigidly, which leaves out the contact's screening of the gap and the mixing of their states. Barriers read from transistors can be far lower. Only pure Fe, Co and Ni have spin, and no charge density wave is looked for, though a contact's free top layer can relax into one. A thin slab's work function and the change in its vacuum level swing with its thickness, and the sheet can settle differently on each slab. Here the two slabs' changes are 0.15 eV apart (3.3% of the work function).", "caution": "Some of these results are doubtful; see the notes after them.", "definitions": "The electron barrier is the sheet's conduction edge less the Fermi level, and the hole barrier the Fermi level less its valence edge. The spacing is between the two facing planes of atoms. Each element of the sheet's lower face counts as a plane of its own, and the spacing is to the mean height of whichever lies lower. The work of separation parts the two without letting either relax.", "free_sheet": {"structure": "puckered", "lattice_A": [4.163, 4.5], "ionisation_energy_eV": 4.752, "electron_affinity_eV": 3.206}, "values": {"electron_barrier_eV": 0.647, "hole_barrier_eV": 0.899, "work_function_of_slab_underside_eV": 4.612, "vacuum_level_change_on_adding_sheet_eV": -0.167, "rigid_work_of_separation_J_per_m2": 4.242, "spacing_between_outer_planes_A": 1.416}, "cells": [{"contact_thickness": "6 planes", "contact_strains": [0.0133, -0.0057], "area_A2": 112.41, "weight": 0.5, "values": {"electron_barrier_eV": 0.756, "hole_barrier_eV": 0.789, "work_function_of_slab_underside_eV": 4.546, "vacuum_level_change_on_adding_sheet_eV": -0.091, "rigid_work_of_separation_J_per_m2": 4.395, "spacing_between_outer_planes_A": 1.22}, "largest_force_eV_per_A": 0.04, "structure_from_learned_potential": {"cell_A": [[0.0, 9.0, 0.0], [-12.489, 0.0, 0.0], [0.0, 0.0, 25.985]], "symbols": ["Sn", "Sn", "Se", "Se", "Sn", "Sn", "Se", "Se", "Sn", "Sn", "Se", "Se", "Sn", "Sn", "Se", "Se", "Sn", "Sn", "Se", "Se", "Sn", "Sn", "Se", "Se", "Rh", "Rh", "Rh", "Rh", "Rh", "Rh", "Rh", "Rh", "Rh", "Rh", "Rh", "Rh", "Rh", "Rh", "Rh", "Rh", "Rh", "Rh", "Rh", "Rh", "Rh", "Rh", "Rh", "Rh", "Rh", "Rh", "Rh", "Rh", "Rh", "Rh", "Rh", "Rh", "Rh", "Rh", "Rh", "Rh", "Rh", "Rh", "Rh", "Rh", "Rh", "Rh", "Rh", "Rh", "Rh", "Rh", "Rh", "Rh", "Rh", "Rh", "Rh", "Rh", "Rh", "Rh", "Rh", "Rh", "Rh", "Rh", "Rh", "Rh", "Rh", "Rh", "Rh", "Rh", "Rh", "Rh"], "positions_A": [[-16.007, 6.025, 14.984], [-14.342, 8.711, 17.789], [-16.272, 6.735, 17.576], [-14.748, 8.775, 14.755], [-16.571, 11.328, 15.807], [-14.353, 12.916, 18.669], [-16.227, 10.688, 18.359], [-14.047, 12.639, 15.934], [-11.789, 6.437, 15.151], [-10.008, 7.568, 18.902], [-12.122, 6.234, 17.861], [-10.027, 9.152, 16.722], [-12.357, 10.394, 15.891], [-10.36, 12.99, 18.601], [-12.288, 11.231, 18.985], [-10.48, 12.704, 15.686], [-8.131, 6.733, 14.393], [-6.047, 8.352, 17.942], [-8.011, 6.316, 17.457], [-5.998, 9.106, 15.307], [-8.344, 11.201, 15.601], [-6.247, 13.448, 18.431], [-7.826, 11.301, 18.207], [-5.917, 13.246, 15.652], [-7.879, 0.629, 13.641], [-11.328, 2.517, 13.584], [-0.046, 0.046, 13.609], [-3.334, 1.612, 13.506], [-6.856, 3.237, 13.585], [-10.16, 4.987, 13.63], [-2.27, 4.09, 13.605], [-5.771, 5.698, 13.67], [-10.132, 8.287, 14.499], [-1.309, 6.644, 13.636], [-4.522, 8.167, 13.638], [-6.781, 7.766, 12.179], [-10.208, 0.45, 12.211], [-11.326, 6.987, 12.242], [-2.274, 8.597, 12.117], [-5.678, 1.235, 12.211], [-9.072, 2.84, 12.236], [-1.094, 2.086, 12.214], [-4.54, 3.658, 12.234], [-7.97, 5.272, 12.149], [-0.013, 4.551, 12.256], [-3.449, 6.112, 12.164], [-5.677, 5.728, 10.939], [-9.083, 7.364, 10.939], [-10.219, 4.909, 10.939], [-1.135, 6.546, 10.939], [-4.542, 8.182, 10.939], [-7.948, 0.818, 10.939], [0.0, 9.0, 10.939], [-3.406, 1.636, 10.939], [-6.812, 3.273, 10.939], [-11.354, 2.455, 10.939], [-2.271, 4.091, 10.939], [-4.542, 3.682, 9.555], [-7.948, 5.318, 9.555], [-9.083, 2.864, 9.555], [-12.489, 4.5, 9.555], [-3.406, 6.137, 9.555], [-6.812, 7.773, 9.555], [-11.354, 6.955, 9.555], [-2.271, 8.591, 9.555], [-5.677, 1.227, 9.555], [-10.219, 0.409, 9.555], [-1.135, 2.046, 9.555], [-3.406, 1.636, 8.188], [-6.812, 3.273, 8.188], [-7.948, 0.818, 8.188], [-11.354, 2.455, 8.188], [-2.271, 4.091, 8.188], [-5.677, 5.728, 8.188], [-10.219, 4.909, 8.188], [-1.135, 6.546, 8.188], [-4.542, 8.182, 8.188], [-9.083, 7.364, 8.188], [0.0, 0.0, 8.188], [-2.271, 8.591, 7.0], [-5.677, 1.227, 7.0], [-6.812, 7.773, 7.0], [-10.219, 0.409, 7.0], [-1.135, 2.046, 7.0], [-4.542, 3.682, 7.0], [-9.083, 2.864, 7.0], [0.0, 4.5, 7.0], [-3.406, 6.137, 7.0], [-7.948, 5.318, 7.0], [-11.354, 6.955, 7.0]]}, "structure_after_dft": {"cell_A": [[0.0, 9.0, 0.0], [-12.489, 0.0, 0.0], [0.0, 0.0, 25.985]], "symbols": ["Sn", "Sn", "Se", "Se", "Sn", "Sn", "Se", "Se", "Sn", "Sn", "Se", "Se", "Sn", "Sn", "Se", "Se", "Sn", "Sn", "Se", "Se", "Sn", "Sn", "Se", "Se", "Rh", "Rh", "Rh", "Rh", "Rh", "Rh", "Rh", "Rh", "Rh", "Rh", "Rh", "Rh", "Rh", "Rh", "Rh", "Rh", "Rh", "Rh", "Rh", "Rh", "Rh", "Rh", "Rh", "Rh", "Rh", "Rh", "Rh", "Rh", "Rh", "Rh", "Rh", "Rh", "Rh", "Rh", "Rh", "Rh", "Rh", "Rh", "Rh", "Rh", "Rh", "Rh", "Rh", "Rh", "Rh", "Rh", "Rh", "Rh", "Rh", "Rh", "Rh", "Rh", "Rh", "Rh", "Rh", "Rh", "Rh", "Rh", "Rh", "Rh", "Rh", "Rh", "Rh", "Rh", "Rh", "Rh"], "positions_A": [[-16.283, 5.978, 15.048], [-13.694, 9.931, 17.728], [-16.689, 6.891, 17.451], [-14.806, 8.591, 14.719], [-17.418, 11.486, 15.201], [-14.753, 13.939, 18.408], [-16.588, 11.954, 17.677], [-13.794, 13.962, 15.725], [-11.481, 6.968, 15.224], [-10.269, 8.107, 19.199], [-11.945, 6.44, 17.882], [-10.968, 9.887, 17.298], [-13.521, 11.196, 15.062], [-10.709, 12.835, 18.459], [-13.044, 11.881, 19.419], [-10.678, 12.814, 15.602], [-8.927, 7.355, 13.716], [-6.303, 8.872, 18.132], [-8.301, 7.168, 17.725], [-6.101, 9.013, 15.311], [-8.572, 11.26, 15.557], [-6.207, 13.787, 18.13], [-7.766, 11.292, 18.011], [-7.109, 14.094, 15.466], [-7.802, 0.743, 13.637], [-11.309, 2.476, 13.612], [-0.027, 0.012, 13.585], [-3.285, 1.586, 13.54], [-6.893, 3.339, 13.763], [-10.27, 5.05, 13.59], [-2.31, 4.109, 13.621], [-5.786, 5.728, 13.53], [-10.307, 9.296, 14.986], [-1.162, 6.516, 13.739], [-4.548, 8.184, 13.625], [-6.764, 7.787, 12.194], [-10.224, 0.425, 12.296], [-11.385, 6.966, 12.21], [-2.26, 8.562, 12.173], [-5.678, 1.241, 12.219], [-9.077, 2.881, 12.243], [-1.1, 2.082, 12.201], [-4.558, 3.657, 12.263], [-7.963, 5.292, 12.193], [-0.017, 4.52, 12.236], [-3.429, 6.123, 12.21], [-5.677, 5.728, 10.947], [-9.083, 7.364, 10.947], [-10.219, 4.909, 10.947], [-1.135, 6.546, 10.947], [-4.542, 8.182, 10.947], [-7.948, 0.818, 10.947], [0.0, 9.0, 10.947], [-3.406, 1.636, 10.947], [-6.812, 3.273, 10.947], [-11.354, 2.455, 10.947], [-2.271, 4.091, 10.947], [-4.542, 3.682, 9.576], [-7.948, 5.318, 9.576], [-9.083, 2.864, 9.576], [-12.489, 4.5, 9.576], [-3.406, 6.137, 9.576], [-6.812, 7.773, 9.576], [-11.354, 6.955, 9.576], [-2.271, 8.591, 9.576], [-5.677, 1.227, 9.576], [-10.219, 0.409, 9.576], [-1.135, 2.046, 9.576], [-3.406, 1.636, 8.219], [-6.812, 3.273, 8.219], [-7.948, 0.818, 8.219], [-11.354, 2.455, 8.219], [-2.271, 4.091, 8.219], [-5.677, 5.728, 8.219], [-10.219, 4.909, 8.219], [-1.135, 6.546, 8.219], [-4.542, 8.182, 8.219], [-9.083, 7.364, 8.219], [0.0, 0.0, 8.219], [-2.271, 8.591, 7.029], [-5.677, 1.227, 7.029], [-6.812, 7.773, 7.029], [-10.219, 0.409, 7.029], [-1.135, 2.046, 7.029], [-4.542, 3.682, 7.029], [-9.083, 2.864, 7.029], [0.0, 4.5, 7.029], [-3.406, 6.137, 7.029], [-7.948, 5.318, 7.029], [-11.354, 6.955, 7.029]]}}, {"contact_thickness": "7 planes", "contact_strains": [0.0133, -0.0057], "area_A2": 112.41, "weight": 0.5, "values": {"electron_barrier_eV": 0.537, "hole_barrier_eV": 1.008, "work_function_of_slab_underside_eV": 4.678, "vacuum_level_change_on_adding_sheet_eV": -0.243, "rigid_work_of_separation_J_per_m2": 4.088, "spacing_between_outer_planes_A": 1.613}, "largest_force_eV_per_A": 0.026, "structure_from_learned_potential": {"cell_A": [[0.0, 9.0, 0.0], [-12.489, 0.0, 0.0], [0.0, 0.0, 27.797]], "symbols": ["Sn", "Sn", "Se", "Se", "Sn", "Sn", "Se", "Se", "Sn", "Sn", "Se", "Se", "Sn", "Sn", "Se", "Se", "Sn", "Sn", "Se", "Se", "Sn", "Sn", "Se", "Se", "Rh", "Rh", "Rh", "Rh", "Rh", "Rh", "Rh", "Rh", "Rh", "Rh", "Rh", "Rh", "Rh", "Rh", "Rh", "Rh", "Rh", "Rh", "Rh", "Rh", "Rh", "Rh", "Rh", "Rh", "Rh", "Rh", "Rh", "Rh", "Rh", "Rh", "Rh", "Rh", "Rh", "Rh", "Rh", "Rh", "Rh", "Rh", "Rh", "Rh", "Rh", "Rh", "Rh", "Rh", "Rh", "Rh", "Rh", "Rh", "Rh", "Rh", "Rh", "Rh", "Rh", "Rh", "Rh", "Rh", "Rh", "Rh", "Rh", "Rh", "Rh", "Rh", "Rh", "Rh", "Rh", "Rh", "Rh", "Rh", "Rh", "Rh", "Rh", "Rh", "Rh", "Rh", "Rh", "Rh", "Rh"], "positions_A": [[-11.537, 6.601, 16.406], [-9.182, 9.195, 18.891], [-10.892, 7.117, 19.007], [-10.111, 9.446, 16.106], [-10.456, 12.51, 17.293], [-8.611, 13.834, 19.321], [-10.951, 10.916, 20.282], [-8.011, 14.113, 16.113], [-6.771, 7.796, 16.336], [-4.56, 8.88, 19.692], [-6.854, 7.146, 18.909], [-4.286, 9.822, 17.014], [-6.684, 10.956, 17.01], [-4.381, 13.309, 19.532], [-6.81, 11.739, 19.481], [-4.273, 13.46, 16.62], [-2.917, 6.823, 16.641], [-0.344, 8.928, 19.997], [-2.755, 6.945, 19.307], [-1.04, 9.319, 17.367], [-0.986, 11.66, 16.32], [-0.473, 12.673, 20.797], [-2.737, 11.258, 20.322], [-0.4, 13.459, 18.248], [-7.951, 0.813, 15.028], [-11.252, 2.389, 15.045], [0.108, -0.115, 15.2], [-3.395, 1.671, 14.869], [-6.842, 3.329, 14.892], [-10.191, 4.861, 14.998], [-2.46, 4.188, 14.955], [-5.674, 5.723, 15.027], [-9.128, 7.339, 15.117], [-1.137, 6.511, 14.864], [-4.493, 8.227, 15.146], [-6.783, 7.781, 13.546], [-10.217, 0.377, 13.523], [-11.356, 6.922, 13.534], [-2.241, 8.608, 13.61], [-5.69, 1.245, 13.582], [-9.071, 2.862, 13.541], [-1.116, 2.03, 13.579], [-4.57, 3.669, 13.521], [-7.959, 5.358, 13.52], [0.004, 4.459, 13.633], [-3.448, 6.196, 13.569], [-5.677, 5.728, 12.244], [-9.083, 7.364, 12.244], [-10.219, 4.909, 12.244], [-1.135, 6.546, 12.244], [-4.542, 8.182, 12.244], [-7.948, 0.818, 12.244], [0.0, 9.0, 12.244], [-3.406, 1.636, 12.244], [-6.812, 3.273, 12.244], [-11.354, 2.455, 12.244], [-2.271, 4.091, 12.244], [-4.542, 3.682, 10.923], [-7.948, 5.318, 10.923], [-9.083, 2.864, 10.923], [-12.489, 4.5, 10.923], [-3.406, 6.137, 10.923], [-6.812, 7.773, 10.923], [-11.354, 6.955, 10.923], [-2.271, 8.591, 10.923], [-5.677, 1.227, 10.923], [-10.219, 0.409, 10.923], [-1.135, 2.046, 10.923], [-3.406, 1.636, 9.562], [-6.812, 3.273, 9.562], [-7.948, 0.818, 9.562], [-11.354, 2.455, 9.562], [-2.271, 4.091, 9.562], [-5.677, 5.728, 9.562], [-10.219, 4.909, 9.562], [-1.135, 6.546, 9.562], [-4.542, 8.182, 9.562], [-9.083, 7.364, 9.562], [0.0, 0.0, 9.562], [-2.271, 8.591, 8.208], [-5.677, 1.227, 8.208], [-6.812, 7.773, 8.208], [-10.219, 0.409, 8.208], [-1.135, 2.046, 8.208], [-4.542, 3.682, 8.208], [-9.083, 2.864, 8.208], [0.0, 4.5, 8.208], [-3.406, 6.137, 8.208], [-7.948, 5.318, 8.208], [-11.354, 6.955, 8.208], [-1.135, 6.546, 7.0], [-4.542, 8.182, 7.0], [-5.677, 5.728, 7.0], [-9.083, 7.364, 7.0], [-12.489, 0.0, 7.0], [-3.406, 1.636, 7.0], [-7.948, 0.818, 7.0], [-11.354, 2.455, 7.0], [-2.271, 4.091, 7.0], [-6.812, 3.273, 7.0], [-10.219, 4.909, 7.0]]}, "structure_after_dft": {"cell_A": [[0.0, 9.0, 0.0], [-12.489, 0.0, 0.0], [0.0, 0.0, 27.797]], "symbols": ["Sn", "Sn", "Se", "Se", "Sn", "Sn", "Se", "Se", "Sn", "Sn", "Se", "Se", "Sn", "Sn", "Se", "Se", "Sn", "Sn", "Se", "Se", "Sn", "Sn", "Se", "Se", "Rh", "Rh", "Rh", "Rh", "Rh", "Rh", "Rh", "Rh", "Rh", "Rh", "Rh", "Rh", "Rh", "Rh", "Rh", "Rh", "Rh", "Rh", "Rh", "Rh", "Rh", "Rh", "Rh", "Rh", "Rh", "Rh", "Rh", "Rh", "Rh", "Rh", "Rh", "Rh", "Rh", "Rh", "Rh", "Rh", "Rh", "Rh", "Rh", "Rh", "Rh", "Rh", "Rh", "Rh", "Rh", "Rh", "Rh", "Rh", "Rh", "Rh", "Rh", "Rh", "Rh", "Rh", "Rh", "Rh", "Rh", "Rh", "Rh", "Rh", "Rh", "Rh", "Rh", "Rh", "Rh", "Rh", "Rh", "Rh", "Rh", "Rh", "Rh", "Rh", "Rh", "Rh", "Rh", "Rh", "Rh"], "positions_A": [[-11.53, 6.59, 16.402], [-9.562, 9.748, 18.909], [-10.86, 7.232, 18.941], [-10.182, 9.417, 16.008], [-10.465, 12.399, 17.258], [-8.549, 13.928, 19.143], [-11.235, 10.563, 20.868], [-8.012, 14.104, 16.111], [-6.818, 7.761, 16.328], [-4.562, 8.508, 19.665], [-6.941, 7.27, 18.915], [-4.354, 9.684, 17.118], [-6.811, 10.794, 17.104], [-4.357, 12.999, 19.161], [-7.012, 11.693, 19.562], [-4.524, 12.772, 16.088], [-3.165, 6.51, 16.335], [-0.509, 8.645, 19.949], [-2.888, 6.531, 18.974], [-1.122, 9.267, 17.337], [-0.991, 11.628, 16.352], [-0.546, 12.606, 20.897], [-2.765, 11.212, 20.285], [-0.262, 13.333, 18.34], [-7.965, 0.808, 15.008], [-11.302, 2.401, 14.959], [0.02, -0.079, 15.14], [-3.426, 1.686, 14.956], [-6.798, 3.27, 15.013], [-10.182, 4.825, 15.021], [-2.38, 4.206, 14.955], [-5.606, 5.74, 15.101], [-9.145, 7.329, 15.09], [-1.105, 6.544, 14.848], [-4.555, 8.3, 15.095], [-6.79, 7.771, 13.566], [-10.218, 0.374, 13.518], [-11.358, 6.924, 13.546], [-2.257, 8.626, 13.621], [-5.7, 1.238, 13.567], [-9.054, 2.862, 13.572], [-1.136, 2.028, 13.586], [-4.556, 3.68, 13.506], [-7.953, 5.333, 13.546], [0.013, 4.463, 13.632], [-3.428, 6.198, 13.548], [-5.677, 5.728, 12.246], [-9.083, 7.364, 12.246], [-10.219, 4.909, 12.246], [-1.135, 6.546, 12.246], [-4.542, 8.182, 12.246], [-7.948, 0.818, 12.246], [0.0, 9.0, 12.246], [-3.406, 1.636, 12.246], [-6.812, 3.273, 12.246], [-11.354, 2.455, 12.246], [-2.271, 4.091, 12.246], [-4.542, 3.682, 10.94], [-7.948, 5.318, 10.94], [-9.083, 2.864, 10.94], [-12.489, 4.5, 10.94], [-3.406, 6.137, 10.94], [-6.812, 7.773, 10.94], [-11.354, 6.955, 10.94], [-2.271, 8.591, 10.94], [-5.677, 1.227, 10.94], [-10.219, 0.409, 10.94], [-1.135, 2.046, 10.94], [-3.406, 1.636, 9.58], [-6.812, 3.273, 9.58], [-7.948, 0.818, 9.58], [-11.354, 2.455, 9.58], [-2.271, 4.091, 9.58], [-5.677, 5.728, 9.58], [-10.219, 4.909, 9.58], [-1.135, 6.546, 9.58], [-4.542, 8.182, 9.58], [-9.083, 7.364, 9.58], [0.0, 0.0, 9.58], [-2.271, 8.591, 8.24], [-5.677, 1.227, 8.24], [-6.812, 7.773, 8.24], [-10.219, 0.409, 8.24], [-1.135, 2.046, 8.24], [-4.542, 3.682, 8.24], [-9.083, 2.864, 8.24], [0.0, 4.5, 8.24], [-3.406, 6.137, 8.24], [-7.948, 5.318, 8.24], [-11.354, 6.955, 8.24], [-1.135, 6.546, 7.03], [-4.542, 8.182, 7.03], [-5.677, 5.728, 7.03], [-9.083, 7.364, 7.03], [-12.489, 0.0, 7.03], [-3.406, 1.636, 7.03], [-7.948, 0.818, 7.03], [-11.354, 2.455, 7.03], [-2.271, 4.091, 7.03], [-6.812, 3.273, 7.03], [-10.219, 4.909, 7.03]]}}], "notes_on_the_results": {"notes": ["in the first cell, the contact's top atoms have rearranged, by up to 2.41 Å over the learned potential's relaxation and DFT's, while the slab's underside was held flat, so the barriers and the step in the vacuum level include any change that this makes in the contact", "in the first cell, the atoms of the sheet's lowest plane lie from −0.03 to 1.81 Å over the contact's top plane, and the barriers are means over places that differ by up to 0.50 eV", "in the second cell, the atoms of the sheet's lowest plane lie from 1.31 to 2.24 Å over the contact's top plane, and the barriers are means over places that differ by up to 0.93 eV", "a bond in the sheet has changed by over 10%, so the barriers only say where the free sheet's edges would lie"]}, "run_times": ["starting structure from the learned potential PET-MAD, 2 runs (90 to 101 atoms): 95 to 114 s each on 16 vCPUs (Intel Xeon).", "r²SCAN+rVV10 relaxation in our DFT code, 3 runs (90 atoms): 1,921 to 5,756 s each on 16 vCPUs (AMD EPYC, Intel Xeon).", "r²SCAN+rVV10 single point in our DFT code, 2 runs (90 to 101 atoms): 189 to 225 s each on 60 vCPUs (AMD EPYC, Intel Xeon).", "r²SCAN+rVV10 single points on the whole and its two parts in our DFT code (90 atoms): 482 s on 16 vCPUs (AMD EPYC).", "r²SCAN+rVV10 relaxation in our DFT code (101 atoms): 2,899 s on 60 vCPUs (Intel Xeon).", "r²SCAN+rVV10 single points on the whole and its two parts in our DFT code (101 atoms): 241 s on 60 vCPUs (Intel Xeon).", "single point in r²SCAN+rVV10, in our DFT code, 2 runs (66 to 77 atoms): 93 to 103 s each on 16 vCPUs (AMD EPYC)."]}